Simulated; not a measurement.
{"formula": "Al4VO7", "space_group": "Cmcm", "property": "orbital make-up of the electronic states", "method": {"name": "r²SCAN+U (U = 1 eV on V), with Löwdin's projections of the states", "program": "our DFT code", "known_error": "In our tests on eleven compounds of Cr to Ni, VASP's U, which acts on other orbitals than our DFT code's, gave the d states 1 to 9 points more of the valence edge, in one made the lowest empty state another band's, and moved the d states' centre up by up to 0.4 eV and the anion's p down by up to 0.6 in the five where those were compared, while another choice of orbitals often changes a share by 10 to 60% of itself."}, "notes": ["Our DFT code projects the states on free atoms' orbitals, made orthogonal by Löwdin's method, and our own script averages over energy, so counts and shares are approximate.", "A shell's centre is the mean energy of the middle 80% of its filled states, over all its element's atoms, and its marks are the means around their 10% and 90% points. Its count includes its share of the bonds, so a formally empty shell has one too.", "What a shell has below the lowest energy that is counted, as in the 2s bands of N, O and F, is left out, so its count can be short.", "Energies are from the valence-band top, and states are counted down to −12 eV. A shell may have gaps between its marks, so its centre is a mean and needn't be a level. Weight in a distant band can pull a mark far out, and the centre too.", "The U lowers the filled states of the shell that it acts on and raises the empty ones, so these figures depend on its size.", "The shares of the highest filled and the lowest empty state are means over any states that are degenerate with them. Those within 0.3 eV can differ, since a flatter band nearby can outweigh that state.", "The remaining notes are on the crystal's structure and ground state.", "In our tests on oxides, the gap in r²SCAN with a U missed measured ones by 0.5 eV on average, and was about as often too wide as too narrow.", "r²SCAN+U can choose the wrong magnetic order, or give one to a crystal that really has none."], "caution": "Some of these results are doubtful; see the notes after them.", "structure": {"cell": {"a": 12.802, "b": 7.168, "c": 5.991}, "sites": [["Al", "8e", 0.1948, 0, 0], ["Al", "8g", 0.1126, 0.3424, 0.25], ["V", "4c", 0, 0.771, 0.25], ["O", "4c", 0, 0.4787, 0.25], ["O", "8g", 0.2294, 0.4812, 0.25], ["O", "16h", 0.1168, 0.199, 0.0134]], "relaxed_in": "r²SCAN+U (U = 1 eV on V)", "starting_structure": "a calculated one from the Alexandria database"}, "values": {"filled_shells": {"Al 3p": {"electrons_per_atom": 0.7, "centre_eV": -6.52, "lower_mark_eV": -8.2, "upper_mark_eV": -4.6}, "V 3d": {"electrons_per_atom": 3.4, "centre_eV": -0.78, "lower_mark_eV": -5.2, "upper_mark_eV": -0.1}, "O 2p": {"electrons_per_atom": 5.2, "centre_eV": -5.51, "lower_mark_eV": -8.0, "upper_mark_eV": -3.6}}, "shares_within_0.3_eV_of_the_valence_band_top_percent": {"V 3d": 90, "O 2p": 8, "Al 3p": 1, "the rest": 1}, "shares_within_0.3_eV_of_the_conduction_band_bottom_percent": {"V 3d": 12, "Al 3p": 6, "O 2p": 5, "the rest": 77}, "shares_of_the_highest_filled_state_percent": {"V 3d": 88, "O 2p": 10, "Al 3p": 1, "the rest": 1}, "shares_of_the_lowest_empty_state_percent": {"V 3d": 9, "O 2p": 2, "Al 3p": 1, "the rest": 88}}, "ground_state": {"method": "r²SCAN+U", "program": "our DFT code", "energy_above_hull_meV_per_atom": 103, "magnetic_order": "antiferromagnetic"}, "notes_on_the_results": {"notes": ["The rest of the states lies in shells that aren't named, such as most elements' outer s, or in no orbital, as between the atoms. At the conduction-band bottom it is so large that the named shells are a poor description. Most metals' empty p shells aren't projected on, so their neighbours' counts and shares take in part of that weight.", "The remaining notes are on the crystal's structure and ground state.", "The lowest calculated mixture of competing phases rests on the fitted energy of V, with which that metal's compounds are usually off by 0.1 eV for each of its atoms, and seldom by over 0.3. Alloys and other metal-rich compounds of V are left out in r²SCAN+U, and one of them might lower the mixture."]}, "run_times": {"this_property": ["Our DFT code, r²SCAN+U single point with density of states (24 atoms, 80 k-points, 810-point k-mesh for the density of states, spin-polarised): 75 s on 16 vCPUs (AMD EPYC)."]}}